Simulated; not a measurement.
{"formula": "KMn2PdBr8", "space_group": "P-1", "property": "relaxed structure and formation energy", "method": {"name": "r²SCAN+U+rVV10 (U = 1.7 eV on Mn)", "program": "dft", "known_error": "On oxides and halides with a U in our tests, it missed measured formation enthalpies by 0.03 eV per atom and volumes by 2% on average. Its competing phases and elements may have used any of our builds. Put on one zero, their energies agreed within 0.13 meV per atom in nine of ten, but about one magnetic run in fifty ended in another state."}, "notes": ["A learned potential took the relaxation's first steps, and DFT finished it. No distortion of lower symmetry was looked for, except any that an order of spins or orbitals brings, so the crystal may be unstable against one.", "The hull is built from a list of measured and predicted phases of these elements, in the same method. Most of those were relaxed by a learned potential and then loosely by DFT, which in a few left the potential's cell as it was.", "The energies of the metals with a U, and of O₂, F₂ and Cl₂, each have a shift that is fitted to measured formation enthalpies.", "A label such as Br1 counts that element's sites, in the structure's order.", "Our list of phases has no other structure of this formula, so none was compared.", "Its gap is called direct or indirect in the zone of the magnetic cell, which is twice as large as the crystal's primitive cell and folds its bands.", "r²SCAN+U+rVV10 can choose the wrong magnetic order, or give one to a crystal that really has none."], "caution": "Some of these results are doubtful; see the notes after them.", "values": {"formation_energy_eV_per_atom": -0.997, "energy_above_hull_meV_per_atom": 100, "band_gap_eV": 0.6, "gap_is_direct": false, "least_direct_gap_eV": 0.64, "density_g_per_cm3": 4.27, "volume_Å3_per_atom": 28.99, "magnetic_order": "antiferromagnetic", "kind_of_order_is_decided_in_this_method": false, "net_moment_μB_per_formula_unit": 0.0, "dimensions_of_bonding": 3, "is_polar": false, "nearest_neighbours_Å": {"Mn–Br": 2.44, "Pd–Br": 2.48, "K–Br": 3.52}, "neighbours": {"K": "12 Br at 3.52 to 4.00 Å [KBr₁₂ cuboctahedron]", "Mn": "4 Br at 2.44 to 2.57 Å [MnBr₄, with angles of 101 to 121°]", "Pd": "6 Br (2 at 2.48, 2 at 2.50 and 2 at 2.73 Å) [PdBr₆ octahedron]", "Br1, Br2 and Br3": "1 Pd at 2.48 to 2.73 Å, 1 Mn at 2.49 to 2.57 Å (Pd–Br–Mn 115 to 124°) and 1 K at 3.52 to 3.86 Å", "Br4": "1 Mn at 2.44 Å and 3 K (1 at 3.61, 1 at 3.90 and 1 at 4.00 Å)"}, "lowest_mixture_of_other_formulas": [{"formula": "MnBr2", "space_group": "P-3m1", "share_of_atoms": 0.5, "formation_energy_eV_per_atom": -1.259, "structure_is_from": "the Materials Project"}, {"formula": "K2PdBr6", "space_group": "P4/mnc", "share_of_atoms": 0.375, "formation_energy_eV_per_atom": -1.112, "structure_is_by_analogy": true}, {"formula": "PdBr2", "space_group": "P2_1/c", "share_of_atoms": 0.125, "formation_energy_eV_per_atom": -0.4, "structure_is_by_analogy": true}], "energy_above_that_mixture_meV_per_atom": 100}, "structure": {"cell": {"a": 6.505, "b": 6.572, "c": 9.134, "alpha": 91.85, "beta": 92.88, "gamma": 116.66}, "sites": [["K", "1a", 0, 0, 0], ["Mn", "2i", 0.3379, 0.6714, 0.269], ["Pd", "1b", 0, 0, 0.5], ["Br", "2i", 0.0402, 0.3196, 0.674], ["Br", "2i", 0.3001, 0.9565, 0.6549], ["Br", "2i", 0.3171, 0.2957, 0.328], ["Br", "2i", 0.3296, 0.6807, 0.0019]], "relaxed_in": "r²SCAN+U+rVV10 (U = 1.7 eV on Mn)", "before_relaxation": {"source": "a calculated one from the Alexandria database", "space_group": "P-3", "cell": {"a": 6.799, "c": 9.477}, "sites": [["K", "1a", 0, 0, 0], ["Mn", "2d", "1/3", "2/3", 0.2696], ["Pd", "1b", 0, 0, 0.5], ["Br", "2d", "1/3", "2/3", 0.0157], ["Br", "6g", 0.0099, 0.312, 0.6649]]}}, "notes_on_the_results": {"notes": ["The crystal's relaxation began in space group P-3 with 12 atoms in the primitive cell, and didn't keep that symmetry.", "Through its 4 Br, Mn shares corners with 3 Pd. Through its 6 Br, Pd shares corners with 6 Mn. That count leaves out K.", "The formation energy is relative to bcc K, Mn's fitted energy, fcc Pd (ferromagnetic in r²SCAN+rVV10, unlike the real metal; the moments lower that metal by about 10 meV per Pd atom) and solid Br₂.", "The magnetic order is undecided, since the states that were compared may fill their orbitals differently.", "Against the structure on which the magnetic orders were first compared, the lowest one's relaxation strains the crystal by up to 6.0% and shifts atoms by up to 0.14 Å.", "Occupations of the d shells' natural orbitals, out of 1 for each spin, with U = 1.7 eV on Mn: Mn, majority 1.00 × 2, 0.99 × 2, 0.98 and minority 0.09, 0.07 × 2, 0.04, 0.03.", "The crystal has moments on Pd, which has no U, and in our tests on such compounds the gap in r²SCAN+U+rVV10 was typically a third of HSE06's."]}, "run_times": {"relaxation_and_ground_state": ["The learned potential PET-OMat, first guess at the structure, which DFT may not use (12 atoms): 9 s on 4 vCPUs (AMD EPYC).", "r²SCAN+U+rVV10 single point, 2 runs (12 atoms, 24 k-points, spin-polarised): 15 to 17 s each on 4 vCPUs (Intel Xeon).", "r²SCAN+U+rVV10 single point, 26 runs (spin-polarised): from 4 s (12 atoms, 96 k-points, light settings) to 2.2 min (24 atoms, 72 k-points) on 16 vCPUs, summing to 13 min.", "r²SCAN+U+rVV10 search for the lowest filling of the orbitals (12 atoms, 9 k-points, spin-polarised, light settings): 2.2 min on 4 vCPUs (Intel Xeon).", "r²SCAN+U+rVV10 relaxation, 6 runs (spin-polarised): from 38 s (24 atoms, 32 k-points, 2 steps) to 3.4 min (24 atoms, 60 k-points, 11 steps) on 16 vCPUs (Intel Xeon), summing to 11 min.", "r²SCAN+U+rVV10 single point with band energies, 3 runs (24 atoms, 72 k-points, spin-polarised): from 54 s (bands at 113 k-points) to 80 s (bands at 76 k-points) on 16 vCPUs, summing to 3.2 min.", "Together these used 7.5 vCPU-hours."]}}